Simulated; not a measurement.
{"title": "On bare monoclinic ZrO₂(-111), Ga(CH₃)₃ converts the oxide: one Zr atom leaves with CH₃ ligands, and the rest of the reagent stays", "sort": "conversion", "process": "A model of a step in thermal atomic layer etching. Materials and reagents are varied systematically, so this pair needn't be a known or workable etch.", "surface": "bare monoclinic ZrO₂(-111). The reacting atom is one of the top Zr atoms, chosen for its low coordination. It starts with 6 O as neighbours.", "notation": "Each energy is that of its equation's right side less the left, so it's negative where energy is released. What isn't in square brackets is a gas.", "series": [{"series": "On oxides, Ga(CH₃)₃ converts the oxide: a metal atom leaves with CH₃ ligands, and the rest of the reagent stays", "what_changes": "the surface", "here": "bare monoclinic ZrO₂(-111)"}, {"series": "On bare monoclinic ZrO₂(-111), a reagent converts the oxide: one Zr atom leaves with CH₃ ligands, and the rest of the reagent stays", "what_changes": "the reagent", "here": "Ga(CH₃)₃"}, {"series": "On bare monoclinic ZrO₂(-111), M(CH₃)₃ converts the oxide: one Zr atom leaves with CH₃ ligands, and the rest of the reagent stays", "what_changes": "the central atom M", "here": "Ga"}], "method": {"slab": "The slab was cut from the bulk crystal, with 3 trilayers, of which the lowest is held. Its back is bare and relaxed. For this record DFT relaxed all but the 36 held atoms of the slab's 108 (Zr₃₆O₇₂), in a periodic cell of 11.97 by 12.18 Å at 114° (1.33 nm²) that is 27.5 Å high.", "dft": "Plane-wave PAW DFT in our DFT code, with a cutoff of 570 eV (around which the plane waves fade out), the Γ point alone, Gaussian smearing of 0.02 eV and a dipole correction. Each gas is one molecule in a box, at the same cutoff. Structures were converged on r²SCAN+rVV10's own forces, to 0.03 eV/Å unless a doubt says otherwise, by our optimiser, in which a learned potential only chooses the next point. Each energy is then a single point with a search for lower electronic states, magnetic ones included. The values in HSE06-D3(BJ), rev-vdW-DF2, RPBE and ωB97M-V are such single points on r²SCAN+rVV10's structures, and not those methods' own minima or saddles. RPBE has no dispersion term, so can put a state that dispersion binds, as it does a large adsorbed molecule, far too high.", "search": "Each changed surface was searched with the potential PET-MAD-S 1.6, learned from r²SCAN without spin, with D3(BJ) added, in 480 relaxations from random starts, short hot dynamics, ligands placed anew and hops of anions. Only forms in which every ligand is whole and bonded to some metal atom or the new centre, and no other metal atom has moved by over 1.6 Å, were counted. Those counts include a deeper search, from new starts and with more moves of anions, for the surface with 2 Ga in place of its Zr atom, and 2 CH₃ adsorbed. Molecules' shapes and spins were searched with the learned potential OrbMol-v2. DFT relaxed the lowest one or few of each, and its own lowest is given. A lower form may exist."}, "known_errors": ["This sort of step hasn't been checked against measurements on surfaces.", "A search with twice the effort and another seed led DFT to a form of one of the changed surfaces over 0.1 eV lower in 11 of 46 repeated cases (by up to 1.33 eV). Those repeats were made without any deeper search. On halides, slabs with 1.5 to 2.1 times the atoms changed 12 cases' energies by 0.076 eV on average (2.1% of their mean size), and by at most 0.22. VASP, on the same structures and where it found the same total moments, changed 26 cases' energies by 0.035 eV on average (1.3% of their mean size), and by at most 0.18. A finer k-mesh changed 24 cases' energies by 0.007 eV on average (0.2% of their mean size), and by at most 0.08.", "With two or more ligands on the atom, one search alone can miss a far lower form. ", "Molecules and crystals passed our check of the changes between like cases, against measured or tabulated enthalpies, which include the vibrations that these energies lack. r²SCAN+rVV10's mean errors, with their shares of the enthalpies' mean size, were 0.17 eV (5%) for 19 sublimations of halides, 0.10 eV (9%) for 13 gaseous dimers and adducts, 0.31 eV (33%) for 9 gas reactions that each exchange two to four F for Cl (half of it from InF₃ alone) and 0.33 eV (35%) for 4 reactions that form gaseous acetylacetonates. In the first two groups its values mostly lie above the enthalpies. On r²SCAN+rVV10's structures the four shares were 4, 8, 50 and 52% in HSE06-D3(BJ); 11, 10, 39 and 46% in rev-vdW-DF2; 43, 42, 41 and 53% in RPBE; 4, 5, 35 and 24% in ωB97M-V.", "Energies are electronic ones, extrapolated to no smearing, with no zero-point, thermal or entropy terms and no spin–orbit coupling. They hold for this slab and coverage, and the slab's size wasn't varied for this case.", "These are differences between minima. No barrier was calculated, nor any decomposition of the ligands, and each gas is the one written molecule, though some would condense or form larger ones.", "A conversion counts from the free reagent and the bare surface, so it includes the binding of all that stays. The merely adsorbed reagent may lie far lower, so a negative value doesn't show that the oxide is etched."], "values": [{"quantity": "energy of the conversion", "definition": "[the starting surface] + 2 Ga(CH₃)₃ → [the surface with 2 Ga in place of its Zr atom, and 2 CH₃ adsorbed] + Zr(CH₃)₄", "eV": {"r²SCAN+rVV10": 3.16, "HSE06-D3(BJ)": 3.25, "rev-vdW-DF2": 3.51, "RPBE": 4.14, "ωB97M-V": 3.39}, "agreement": "The 4 methods with dispersion agree on the sign, and span 0.35 eV, or 11% of r²SCAN+rVV10's value. RPBE, without dispersion, has the same sign as r²SCAN+rVV10."}], "states": {"about": "All of these are r²SCAN+rVV10's, unless a key names another method. An atom's number is its place in the cell, and a bonded neighbour is any atom within about 1.3 times the sum of the covalent radii. A slab's gap and edges are those of the whole thin slab at its k-points, surface states and underside included, so they aren't the material's own. Where a molecule has no bound empty level, its LUMO is a state of its box. The dipole is the whole cell's, and is positive where its positive end is on top. Numbers differ from state to state. Positions are those of the reacting atom, its ligands and their bonded neighbours, or of the atoms around a vacancy, with the vacuum along +z.", "each": [{"state": "the starting surface", "formula": "Zr₃₆O₇₂", "bonded_neighbours_Å": {"Zr99": "O106 1.98, O75 2.00, O96 2.13, O78 2.26, O105 2.27, O102 2.28"}, "bonds_that_tie_it_to_the_surface_Å": {"Zr99": [1.98, 2.0, 2.13, 2.26, 2.27, 2.28]}, "bader_charges_e": {"Zr99": 2.65}, "gap_eV": {"r²SCAN+rVV10": 4.17, "HSE06-D3(BJ)": 5.26}, "band_edges_from_the_vacuum_eV": {"r²SCAN+rVV10": {"highest_filled": -6.88, "lowest_empty": -2.71}, "HSE06-D3(BJ)": {"highest_filled": -7.57, "lowest_empty": -2.31}}, "dipole_e_Å": 0.0, "positions_Å": "O75 -0.26 2.79 12.31; O78 -3.07 3.64 12.66; O96 0.11 5.24 13.88; Zr99 -1.19 3.55 13.91; O102 -2.42 1.66 14.27; O105 -2.34 5.45 14.36; O106 0.34 2.67 14.81"}, {"state": "Ga(CH₃)₃", "formula": "GaC₃H₉", "bonded_neighbours_Å": {"Ga1": "C2 1.96, C10 1.96, C6 1.96"}, "bader_charges_e": {"Ga1": 1.31, "C10": -0.41}}, {"state": "the surface with 2 Ga in place of its Zr atom, and 2 CH₃ adsorbed", "formula": "Ga₂Zr₃₅C₂H₆O₇₂", "other_starts_relaxed_by_dft_lie_higher_by_eV": [0.16, 0.67], "bonded_neighbours_Å": {"Ga108": "O96 1.90, O75 1.91, O105 1.93, O78 2.03, O104 2.08", "Ga109": "O105 1.92, O101 1.97, C110 1.96, C114 1.98"}, "bonds_that_tie_it_to_the_surface_Å": {"Ga108": [1.9, 1.91, 1.93, 2.03, 2.08], "Ga109": [1.92, 1.97]}, "ligands'_bonds_to_metal_atoms_Å": ["CH₃: C110–Ga109 1.96", "CH₃: C114–Ga109 1.98"], "bader_charges_e": {"Ga108": 1.97, "Ga109": 1.55, "C110": -0.42, "C114": -0.41, "sum over the ligands": -0.9}, "gap_eV": {"r²SCAN+rVV10": 3.78, "HSE06-D3(BJ)": 4.74}, "band_edges_from_the_vacuum_eV": {"r²SCAN+rVV10": {"highest_filled": -6.51, "lowest_empty": -2.73}, "HSE06-D3(BJ)": {"highest_filled": -7.09, "lowest_empty": -2.35}}, "dipole_e_Å": 0.01, "positions_Å": "O75 -0.17 2.96 12.22; O78 -2.93 3.55 12.77; O96 0.14 5.31 13.82; O101 -2.62 1.33 14.54; O104 -2.27 5.49 14.26; O105 -0.10 2.69 14.69; Ga108 -1.11 3.90 13.59; Ga109 -1.31 1.86 15.92; C110 -2.16 3.24 17.02; H111 -2.99 2.81 17.58; H112 -1.45 3.65 17.73; H113 -2.54 4.06 16.41; C114 -0.60 0.14 16.60; H115 0.49 0.10 16.50; H116 -0.84 0.06 17.66; H117 -0.99 -0.79 16.16"}, {"state": "Zr(CH₃)₄", "formula": "ZrC₄H₁₂", "bonded_neighbours_Å": {"Zr1": "C2 2.22, C14 2.22, C6 2.22, C10 2.22"}, "bader_charges_e": {"Zr1": 2.2, "C2": -0.52, "C6": -0.52, "C10": -0.52, "C14": -0.52}, "homo_lumo_gap_eV": {"r²SCAN+rVV10": 4.87, "HSE06-D3(BJ)": 5.87}, "positions_Å": "Zr1 8.89 8.48 8.86; C2 8.37 10.13 7.47; H3 7.46 9.90 6.90; H4 8.20 11.07 8.02; H5 9.17 10.31 6.75; C6 10.84 7.61 8.26; H7 10.77 6.52 8.14; H8 11.19 8.03 7.32; H9 11.61 7.80 9.02; C10 7.32 6.92 8.77; H11 7.73 5.96 8.41; H12 6.87 6.74 9.75; H13 6.51 7.20 8.08; C14 9.03 9.27 10.92; H15 8.90 10.36 10.95; H16 8.26 8.83 11.57; H17 10.00 9.04 11.37"}]}, "run_times": ["r²SCAN+rVV10 relaxation in our DFT code, with the learned potential PET-MAD choosing the steps, 4 runs (108 to 117 atoms): 32 to 110 s each on 16 vCPUs (AMD EPYC, Intel Xeon).", "r²SCAN+rVV10 single point in our DFT code, with a search for lower electronic states, 4 runs (108 to 117 atoms): 66 to 260 s each on 16 vCPUs (AMD EPYC, Intel Xeon).", "search for low forms with the learned potential PET-MAD and D3(BJ), 3 runs (111 to 117 atoms): 1,670 to 2,753 s each on 16 vCPUs (AMD EPYC, Intel Xeon).", "search for low forms with the learned potential PET-MAD and D3(BJ), 2 runs (108 to 111 atoms): 1,792 to 2,085 s each on 32 vCPUs (AMD EPYC, Intel Xeon).", "rev-vdW-DF2 single point in our DFT code, with a search for lower electronic states, 2 runs (108 to 117 atoms): 32 to 116 s each on 16 vCPUs (AMD EPYC).", "RPBE single point in our DFT code, with a search for lower electronic states, 2 runs (108 to 117 atoms): 24 to 51 s each on 16 vCPUs (AMD EPYC, Intel Xeon).", "HSE06-D3(BJ) single point in our DFT code, with a search for lower electronic states (108 atoms): 20 s on one H200.", "ωB97M-V single point in our DFT code, with a search for lower electronic states (108 atoms): 36 s on one H200.", "search for a molecule's low forms with the learned potential OrbMol-v2, 2 runs (13 to 17 atoms): 24 to 33 s each on 8 vCPUs (AMD EPYC).", "r²SCAN+rVV10 relaxation of a molecule in our DFT code, with the learned potential OrbMol-v2 choosing the steps, 2 runs (13 to 17 atoms): 18 to 104 s each on 16 vCPUs (AMD EPYC).", "r²SCAN+rVV10 single point of a molecule in our DFT code, with a search for lower electronic states, 2 runs (13 to 17 atoms): 48 to 111 s each on 8 vCPUs (AMD EPYC).", "rev-vdW-DF2 single point of a molecule in our DFT code, with a search for lower electronic states, 2 runs (13 to 17 atoms): 28 to 59 s each on 8 vCPUs (AMD EPYC).", "RPBE single point of a molecule in our DFT code, with a search for lower electronic states, 2 runs (13 to 17 atoms): 14 to 34 s each on 8 vCPUs (AMD EPYC).", "HSE06-D3(BJ) single point of a molecule in our DFT code, with a search for lower electronic states, 2 runs (13 to 17 atoms): 13 to 14 s each on one H200.", "ωB97M-V single point of a molecule in our DFT code, with a search for lower electronic states, 2 runs (13 to 17 atoms): 17 to 19 s each on one H200.", "HSE06-D3(BJ) single point in our DFT code, with a search for lower electronic states (117 atoms): 1,566 s on 16 vCPUs (Intel Xeon).", "ωB97M-V single point in our DFT code, with a search for lower electronic states (117 atoms): 2,702 s on 16 vCPUs (Intel Xeon)."]}